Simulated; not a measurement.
{"formula": "SrGa2(P2O7)2", "space_group": "P-1", "property": "Seebeck coefficient against doping and temperature", "of": {"carriers": "holes"}, "method": {"name": "Boltzmann equation at a constant relaxation time, on r²SCAN's bands with spin–orbit coupling", "program": "The DFT code and BoltzTraP2 26.3.1", "known_error": "In our only tests with gaps over 1 eV in r²SCAN, on three oxides and TiCoSb, whose gaps reach 2.2 eV, it fell short of all 14 measured coefficients, typically by a third."}, "notes": ["BoltzTraP2 interpolated the bands from 258 k-points that symmetry leaves distinct, and misses further points near the edges by about 2 meV.", "Each mass is that of one parabolic band with as many holes and the same conductivity or Seebeck coefficient.", "The values without an axis are for grains of all orientations side by side. In so low a symmetry the axes are the conductivity's principal ones, which are found anew at each doping and temperature.", "While one sign of carrier conducts, the coefficient depends on how the relaxation time changes with energy, and not on its length. The second set of values has scattering in proportion to the density of states, which in doped crystals missed measurements by more, nearly always falling short, and sometimes had the wrong sign.", "Doping only moves the Fermi level in the static crystal's bands, which is crude at 10²¹ per cm³. Phonon drag and polarons are left out, and whether the crystal can be so doped or so heated isn't calculated.", "The remaining notes are on the crystal's structure and ground state.", "The gap in r²SCAN is typically 20 to 30% too narrow, by our tests."], "caution": "Some of these results are doubtful; see the notes after them.", "structure": {"cell": {"a": 4.741, "b": 7.08, "c": 7.732, "alpha": 90.03, "beta": 87.32, "gamma": 73.15}, "sites": [["Sr", "1a", 0, 0, 0], ["Ga", "1b", 0, 0, 0.5], ["Ga", "1e", 0.5, 0.5, 0], ["P", "2i", 0.0362, 0.3766, 0.2434], ["P", "2i", 0.384, 0.2342, 0.6961], ["O", "2i", 0.0961, 0.1836, 0.3372], ["O", "2i", 0.117, 0.6453, 0.9235], ["O", "2i", 0.1777, 0.103, 0.7008], ["O", "2i", 0.1912, 0.4525, 0.6455], ["O", "2i", 0.317, 0.4319, 0.2072], ["O", "2i", 0.3748, 0.8154, 0.4429], ["O", "2i", 0.4896, 0.2433, 0.8809]], "relaxed_in": "r²SCAN", "starting_structure": "a guess, made by putting other elements into another crystal's structure, and relaxing or resizing it with learned potentials"}, "values": {"net_doping_per_cm3": [1e+18, 1e+19, 1e+20, 1e+21], "seebeck_coefficient_microvolt_per_K": {"300 K": [707, 508, 311, 124], "600 K": [777, 579, 381, 186], "900 K": [814, 616, 418, 221]}, "seebeck_coefficient_with_scattering_by_density_of_states_microvolt_per_K": {"300 K": [662, 464, 266, 80], "600 K": [736, 537, 339, 145], "900 K": [780, 581, 383, 187]}, "seebeck_coefficient_by_axis_microvolt_per_K": {"best conducting": {"300 K": [699, 501, 304, 124], "600 K": [774, 576, 378, 184], "900 K": [814, 615, 417, 220]}, "second": {"300 K": [707, 509, 311, 115], "600 K": [768, 570, 371, 175], "900 K": [801, 602, 404, 206]}, "third": {"300 K": [734, 536, 338, 150], "600 K": [810, 611, 413, 218], "900 K": [845, 647, 449, 251]}}, "conductivity_over_relaxation_time_1e18_per_ohm_m_s": {"300 K": [0.0057, 0.057, 0.56, 4.8], "600 K": [0.0038, 0.038, 0.38, 3.4], "900 K": [0.0027, 0.027, 0.27, 2.5]}, "conductivity_over_relaxation_time_by_axis_1e18_per_ohm_m_s": {"best conducting": {"300 K": [0.008, 0.08, 0.79, 6.6], "600 K": [0.0052, 0.051, 0.51, 4.5], "900 K": [0.0037, 0.037, 0.36, 3.3]}, "second": {"300 K": [0.007, 0.07, 0.69, 5.8], "600 K": [0.0045, 0.045, 0.45, 3.9], "900 K": [0.0031, 0.031, 0.31, 2.8]}, "third": {"300 K": [0.002, 0.02, 0.2, 2.0], "600 K": [0.0017, 0.017, 0.17, 1.7], "900 K": [0.0014, 0.014, 0.14, 1.4]}}, "fermi_level_below_the_valence_band_top_eV": {"300 K": [-0.16, -0.1, -0.04, 0.04], "600 K": [-0.37, -0.25, -0.13, 0.0], "900 K": [-0.61, -0.43, -0.25, -0.06]}, "conductivity_mass_in_electron_masses": {"300 K": [5.0, 5.0, 5.0, 5.9], "600 K": [7.4, 7.4, 7.5, 8.4], "900 K": [10, 10, 10, 11]}, "seebeck_mass_in_electron_masses": {"300 K": [5.2, 5.2, 5.2, 4.7], "600 K": [4.5, 4.5, 4.5, 4.2], "900 K": [4.0, 4.0, 4.0, 3.8]}, "highest_power_factor_over_relaxation_time_1e10_W_per_m_K2_s": {"300 K": 8.2, "600 K": 12, "900 K": 12}, "doping_at_that_power_factor_per_cm3": {"300 K": 5e+20, "600 K": 1e+21, "900 K": 1e+21}, "seebeck_coefficient_at_that_power_factor_microvolt_per_K": {"300 K": 177, "600 K": 186, "900 K": 221}, "gap_of_these_bands_eV": 5.51}, "ground_state": {"method": "r²SCAN", "program": "dft", "energy_above_hull_meV_per_atom": 0, "magnetic_order": "none"}, "notes_on_the_results": {"notes": ["The bands have a gap of 5.51 eV, against a gap of 5.51 eV without spin–orbit coupling.", "Within 0.3 eV of their top, the valence bands have maxima at the zone-boundary point k = (0, 0.5, −0.5) (one valley), at the zone-boundary point k = (0, 0.5, 0) (one valley, 0.11 eV lower) and at the zone-boundary point k = (0, 0, 0.5) (one valley, 0.12 eV lower). Here k is in the reciprocal axes of the conventional cell. Valleys with a barrier of under 15 meV between them count as one.", "The highest power factor is sought among the dopings of 10¹⁷ to 10²¹ per cm³ that give the coefficient the carriers' own sign, and leave the Fermi level within 0.5 eV of the gap. At 600 and 900 K it is still rising at one of those limits."]}, "run_times": {"this_property": ["r²SCAN+SOC single point with band energies, 3 runs (21 atoms, 40 k-points): from 33 s (bands at 71 k-points) to 56 s (bands at 145 k-points) on 16 vCPUs (AMD EPYC), summing to 2.1 min.", "BoltzTraP2, band interpolation and Boltzmann transport (21 atoms, 11 bands, 258 irreducible k-points): 6 s on 4 vCPUs (AMD EPYC).", "BoltzTraP2, band interpolation and search for valleys (21 atoms, 11 bands, 258 irreducible k-points): 4 s on 4 vCPUs (AMD EPYC).", "Together these used 35 vCPU-minutes."]}}